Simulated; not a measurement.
{"formula": "Ag3AsSe4", "space_group": "Pmn2_1", "property": "piezoelectric response", "method": {"name": "r²SCAN+rVV10, from the Berry phases and stresses of strained cells, the Born charges and the vibrations at Γ, at 0 K, with the response to a field in r²SCAN", "program": "dft", "known_error": "In our tests of r²SCAN on three crystals like wurtzite, d₃₃ was 2 to 20% from the measured one, and a soft crystal's coefficients, or those whose electrons' and atoms' parts largely cancel, can be much further off."}, "notes": ["The coefficients are the independent ones of one domain, in Voigt's notation, with x along a and y in the plane of a and b. e is for a held strain, and d for a free crystal. Both change sign in the inverted crystal.", "The remaining notes are on the crystal's structure and ground state.", "r²SCAN+rVV10 puts Cu's and Ag's filled d levels too high, so such a compound's gap is typically 0.6 to 1.1 eV too narrow, and can close."], "caution": "Some of these results are doubtful; see the notes after them.", "structure": {"cell": {"a": 7.97, "b": 7.41, "c": 6.663}, "sites": [["Ag", "2a", 0, 0.1628, 0], ["Ag", "4b", 0.2002, 0.2793, 0.3707], ["As", "2a", 0, 0.7996, 0.3997], ["Se", "2a", 0, 0.0755, 0.576], ["Se", "2a", 0, 0.8135, 0.0469], ["Se", "4b", 0.2354, 0.6293, 0.4984]], "relaxed_in": "r²SCAN+rVV10", "starting_structure": "a calculated one from the Alexandria database"}, "values": {"largest_longitudinal_e_C_per_m2": null, "largest_longitudinal_d_pC_per_N": null, "largest_shear_d_pC_per_N": null, "size_of_hydrostatic_d_pC_per_N": null, "largest_longitudinal_g_mV_m_per_N": null, "largest_thickness_coupling_k2_percent": null, "largest_shear_thickness_coupling_k2_percent": null, "largest_clamped_film_e31f_C_per_m2": null, "largest_harvesting_figure_GPa": null, "e_C_per_m2": null, "d_pC_per_N": null}, "ground_state": {"method": "r²SCAN+rVV10", "program": "dft", "energy_above_hull_meV_per_atom": 39, "magnetic_order": "none"}, "notes_on_the_results": {"notes": ["No reliable coefficients were found. With the atoms free, the lowest eigenvalue of the elastic constants, which counts a shear's constant twice, is −57.0 GPa. That rests on the vibration at 7 cm⁻¹, a small error in which would change it greatly, so the calculation can't tell whether the crystal is mechanically stable. The lowest eigenvalue belongs to the strain ε₆, with x along a and y in the plane of a and b. What the strained cells gave in r²SCAN+rVV10 follows. Those numbers are for a cell that is held in this shape, and don't count as results. Elastic constants, with the atoms free and no field: C₁₁ = 62.3, C₁₂ = 38.7, C₁₃ = 24.1, C₂₂ = 74.3, C₂₃ = 37.8, C₃₃ = 66.9, C₄₄ = 13.0, C₅₅ = 8.1 and C₆₆ = −28.5 GPa. Piezoelectric stress coefficients, with x along a and y in the plane of a and b: e₁₅ = −0.05, e₂₄ = 0.12, e₃₁ = −0.08, e₃₂ = 0.11 and e₃₃ = −0.42 C/m².", "The lowest vibration at Γ, at 7 cm⁻¹, is too near zero to tell whether the crystal would distort.", "The remaining notes are on the crystal's structure and ground state.", "The crystal's relaxation moved far from the starting structure.", "An estimate puts this formula's other structure higher. It rests on a stored DFT result in the DFT code's r²SCAN, shifted by a fit to the scale of the DFT code's r²SCAN+rVV10. Only the shift depends on a structure that a learned potential relaxed."]}, "run_times": {"this_property": ["r²SCAN+rVV10 finite-difference Γ-point phonons with their ground state (16 atoms, 120 k-points): 16 min on 16 vCPUs (Intel Xeon).", "r²SCAN DFPT permittivity and Born charges with their ground state (16 atoms, 120 k-points, further k-points of its own for the field's response): 10 min on 4 vCPUs (AMD EPYC 9R45).", "r²SCAN+rVV10 single point with Berry-phase polarisation, 7 runs (16 atoms, 252 k-points): 37 to 83 s each on 16 vCPUs (Intel Xeon), summing to 7.0 min.", "Together these used 6.8 vCPU-hours."]}}